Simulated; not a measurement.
{"formula": "SrY3", "space_group": "P-6m2", "property": "Bader charges", "method": {"name": "r²SCAN, with Bader's analysis of the density", "program": "our DFT code", "known_error": "In our tests on over 100 crystals, our DFT code's and VASP's mean charges of an element differed by 0.01 e in the median, and by about 0.3 e at most, in perchlorates, where our DFT code's match a calculation with all the electrons."}, "notes": ["A Bader charge is not an oxidation state: in a salt it's usually smaller, and in an alloy it also counts how the atoms share the space.", "Our own script averages the atoms' charges, and gives any maximum of the density on a bond between two like atoms of a non-metal or metalloid to those atoms.", "Electrons between the atoms, as in an electride, count as an atom's unless the density has a maximum there.", "The remaining notes are on the crystal's structure and ground state.", "r²SCAN can give a metal moments that are too large, or that the real one lacks, and can choose the wrong order."], "caution": "Some of these results are doubtful; see the notes after them.", "values": {"mean_charges_e": {"Sr": 0.8, "Y": null}, "mean_basin_volumes_Å3": {"Sr": 28.6, "Y": null}, "electrons_outside_the_atoms_per_formula_unit": null}, "structure": {"cell": {"a": 3.751, "c": 12.255}, "sites": [["Sr", "1a", 0, 0, 0], ["Y", "1b", 0, 0, 0.5], ["Y", "2h", "1/3", "2/3", 0.2698]], "relaxed_in": "r²SCAN", "starting_structure": "a calculated one from the Alexandria database"}, "ground_state": {"method": "r²SCAN", "program": "our DFT code", "energy_above_hull_meV_per_atom": 101, "magnetic_order": "ferrimagnetic"}, "notes_on_the_results": {"notes": ["The density has maxima away from the nuclei, whose electrons belong to no atom.", "Some are so faint that a small change of the density could remove them. Y has −0.15 e with them and about −0.27 without, so its charge is not settled.", "For the same reason we give no value for the electrons outside the atoms or Y's mean volume.", "The basins leave out 2% of the cell, where the density is under 0.001 electrons per bohr³ or belongs to no atom."]}, "run_times": {"this_property": ["Our DFT code, r²SCAN single point with Bader charges (4 atoms, 1,800 k-points, spin-polarised): 61 s on 16 vCPUs (Intel Xeon)."]}}